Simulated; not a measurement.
{"formula": "Rb2AgI3", "space_group": "Pnma", "property": "electric field gradients and quadrupole couplings", "method": {"name": "r²SCAN+rVV10", "program": "dft", "known_error": "In our tests on 74 crystals, 83 quadrupole couplings of various elements lay typically 10% from the measured ones, and within 25% four times in five, though small ones can be far off."}, "notes": ["The gradients are for atoms at rest. Vzz is the tensor's principal value of largest size. A coupling is the size of eQVzz/h, for the isotope's tabulated quadrupole moment Q (Stone, IAEA, INDC(NDS)-0833, 2021). A site's number counts its element's sites in the structure's order.", "Spin–orbit coupling is left out, which can move the gradients at and beside I. In our tests it moved some heavy elements' by next to nothing, and Bi's in Bi₂Se₃ by over half.", "The remaining notes are on the crystal's structure and ground state.", "r²SCAN+rVV10 puts Cu's and Ag's filled d levels too high, so such a compound's gap is typically 1 to 2 eV too narrow, and can close.", "With spin–orbit coupling a gap in r²SCAN+rVV10 is usually too narrow, so it needn't be nearer the real one than the gap without."], "caution": "Some of these results are doubtful; see the notes after them.", "values": {"sites": {"Rb1": {"Vzz_1e21_V_per_m2": -1.06, "asymmetry": 0.82, "isotope": "87Rb", "quadrupole_coupling_size_MHz": 3.43, "highest_NQR_line_MHz": 1.9}, "Rb2": {"Vzz_1e21_V_per_m2": -1.62, "asymmetry": 0.28, "isotope": "87Rb", "quadrupole_coupling_size_MHz": 5.24, "highest_NQR_line_MHz": 2.65}, "Ag": {"Vzz_1e21_V_per_m2": -1.39, "asymmetry": 0.32}, "I1": {"Vzz_1e21_V_per_m2": 19.8, "asymmetry": 0.03, "Vzz_axis": "towards a neighbouring Ag", "isotope": "127I", "quadrupole_coupling_size_MHz": 330, "highest_NQR_line_MHz": 99.0}, "I2": {"Vzz_1e21_V_per_m2": 19.2, "asymmetry": 0.12, "Vzz_axis": "towards a neighbouring Ag", "isotope": "127I", "quadrupole_coupling_size_MHz": 319, "highest_NQR_line_MHz": 95.4}, "I3": {"Vzz_1e21_V_per_m2": 22.2, "asymmetry": 0.83, "Vzz_axis": "along b", "isotope": "127I", "quadrupole_coupling_size_MHz": 369, "highest_NQR_line_MHz": 100}}}, "structure": {"cell": {"a": 10.134, "b": 4.869, "c": 19.846}, "sites": [["Rb", "4c", 0.0755, 0.25, 0.2104], ["Rb", "4c", 0.2541, 0.25, 0.9585], ["Ag", "4c", 0.1362, 0.25, 0.6365], ["I", "4c", 0.1925, 0.25, 0.7771], ["I", "4c", 0.3847, 0.25, 0.5706], ["I", "4c", 0.498, 0.25, 0.1016]], "relaxed_in": "r²SCAN+rVV10", "starting_structure": "a measured one from the Crystallography Open Database"}, "ground_state": {"method": "r²SCAN+rVV10", "program": "dft", "energy_above_hull_meV_per_atom": 0, "magnetic_order": "none"}, "notes_on_the_results": {"notes": ["By Löwdin's projections, I1's p orbital along the axis of Vzz holds 1.82 electrons, and the two across it 1.93 each on average; I2's p orbital along the axis of Vzz holds 1.82 electrons, and the two across it 1.92 each on average; I3's p orbital along the axis of Vzz holds 1.79 electrons, and the two across it 1.91 each on average. These counts move charge from anions to cations, so they compare only between sites with like neighbours, and to about 0.03 electron. In our tests an imbalance of under 0.2 electron followed the gradient poorly.", "Where the asymmetry is near 1, Vzz's sign and axis say little.", "The remaining notes are on the crystal's structure and ground state.", "The ground state's band edges weren't searched for again with spin–orbit coupling, so its gap with that may be too wide."]}, "run_times": {"this_property": ["r²SCAN+rVV10 single point with electric field gradients (24 atoms, 42 k-points): 28 s on 16 vCPUs (AMD EPYC).", "r²SCAN+rVV10 single point (24 atoms, 42 k-points): 42 s on 16 vCPUs (AMD EPYC).", "Together these used 19 vCPU-minutes."]}}